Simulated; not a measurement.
{"material": "amorphous SiO₂/largely crystalline HfO₂ with an oxide layer of 50% Gd and 50% Tm", "family": "dipole layers between amorphous silica and largely crystalline hafnia", "design": {"dopant": "Tm", "codopant": "Gd", "share": 50}, "added_cations_1e14_per_cm2": {"Gd": 3.63, "Tm": 3.63}, "method": "Learned potentials made this structure. NEP89 quenched the two films, and PET-MAD relaxed them, and then, with every mass set to 25 u, melted the middle of the stack at 5000 K, held it at 3200 K for 4.5 ps, cooled it to 1400 K in 9 ps and then to 100 K, and relaxed it. r²SCAN in VASP at 420 eV (PAW, Γ point, dipole correction) then relaxed it for up to 12 steps, towards 0.12 eV/Å. Atoms tagged 0 stayed where the potentials put them, and those tagged 2 moved as one body. A threshold shift is the vacuum step of a blank, which is the same stack with a layer of HfO₂, less this stack's. The learned potential is poor for open 4f shells, so it melted Y in place of Gd, and only the DFT relaxation tells the two apart. There Gd is trivalent, with its 4f electrons held in the core, so their levels are left out of the gap. The learned potential is poor for open 4f shells, so it melted Lu in place of Tm, and only the DFT relaxation tells the two apart. There Tm is trivalent, with its 4f electrons held in the core, so their levels are left out of the gap. Our DFT code has no PAW file of Eu, Gd or Yb with 4f in the core, so VASP calculated these cells. The undoped ones are our DFT code's.", "check_against_measurements": "This method missed its check: for six elements, differences between mean shifts were 0.32 V off, where 0.25 was allowed and predicting no change gives 0.44. That supports a large change's direction, and not its size. The other quantities are unchecked. Measured with Gd alone, in other stacks: about −0.35 V from a cap of unknown dose, though +0.11 V without the gate's silicon overlayer (Caraveo-Frescas et al., Applied Physics Letters, 2012). No measured shift was compared for Tm.", "limits": "There is no silicon channel, gate metal or fixed charge, and the layer was put at the interface by hand. The potentials have no explicit long-range electrostatics. PET-MAD's energies favour large dipoles more than r²SCAN's do, so it probably exaggerates differences between layers. The slab's free faces can set its gap. The melt's height is fixed by an assumed volume for each oxide, which the added thickness mostly repeats.", "note": "This is one small glass. Its step scatters from glass to glass by 0.6 to 1.2 V, depending on the layer, so only the mean of many is a prediction. A state's shares are of its weight inside VASP's PAW spheres, and another division would give other shares.", "caution": "Some of these results are doubtful; see the notes after them.", "zero_of_the_shifts": "The blank only adds HfO₂ to HfO₂, which should shift nothing, yet its vacuum step lies 0.26 ± 0.05 V from that of the stack with no layer, for an unknown cause. So the zero of these shifts is unsure by about that much, and those from the blank were mostly more negative than the measured ones.", "threshold_shift_of_all_cells_V": {"mean": -0.281, "standard_error": 0.082, "cells": 128, "mean_from_the_stack_with_no_layer": -0.016}, "r2SCAN": {"vacuum_step_hafnia_less_silica_eV": -1.213, "slab_gap_eV": 4.072, "highest_filled_state_shares": {"O": 0.93, "Si": 0.01, "Hf": 0.0, "Tm": 0.01, "Gd": 0.06}, "lowest_empty_state_shares": {"O": 0.14, "Si": 0.0, "Hf": 0.86, "Tm": 0.0, "Gd": 0.0}, "threshold_shift_V": 0.439, "largest_force_left_eV_per_angstrom": 0.165, "dopants": {"Gd": {"effective_coordination_number": 4.74, "oxygen_bond_angstrom": 2.26, "share_of_its_oxygens_on_Si": 0.56, "share_of_its_oxygens_on_Hf": 0.31}, "Tm": {"effective_coordination_number": 4.94, "oxygen_bond_angstrom": 2.184, "share_of_its_oxygens_on_Si": 0.47, "share_of_its_oxygens_on_Hf": 0.47}}, "Si_O_Si_bridges": 39, "oxygens_on_one_Si": 18, "O_O_bonds": 0}, "structure_from_the_learned_potentials": {"cell_angstrom": [10.5, 10.5, 29.0], "elements": "O O O O O O Si O O O O Si O Si O O O O O O Si Si O O O Si O O Si Si O O Si O O O Si Si O O O Si O Si O Si O O O O O Si Si Si O O Si Si O Si O Si O Si O O O Si O O O Si O O O Hf O O O Hf Hf Hf O O O Hf Hf O O O O O O O O O O O Hf O O Hf O Hf O Hf O O Hf Hf O O Hf O O Hf Hf Hf O O O O O Hf Hf Hf O O O O O O Hf O O O Hf Hf O O Hf Hf O O Tm O O Gd O O Gd O Tm O Gd O Tm O Tm O O O Gd O", "tags": "10001101011011010100010001101011110100110100101110011000110110110010001012112222121121221212222111111221211221212112211222212111121221121112221211111111111111111111", "positions_angstrom": [[2.155, 4.364, 11.893], [0.661, 9.747, 8.11], [6.392, 0.08, 5.846], [7.056, 6.276, 7.735], [2.527, 1.069, 11.922], [6.725, 4.362, 9.755], [3.548, 4.322, 8.357], [3.668, 9.33, 11.954], [1.014, 5.761, 5.488], [1.381, 9.657, 13.412], [7.709, 4.097, 19.928], [2.032, 4.522, 5.786], [3.082, 6.834, 11.573], [6.263, 9.064, 9.813], [0.21, 8.219, 5.992], [8.808, 2.239, 9.455], [8.786, 9.761, 6.835], [3.455, 5.322, 9.592], [6.623, 9.384, 8.26], [3.448, 2.837, 9.005], [7.683, 5.137, 8.666], [4.304, 7.874, 11.538], [4.848, 4.446, 7.388], [6.923, 8.059, 5.91], [3.56, 4.6, 5.135], [10.226, 6.482, 9.478], [3.2, 2.547, 14.305], [0.083, 6.417, 7.899], [1.475, 10.418, 9.322], [8.781, 2.547, 7.86], [7.512, 8.303, 10.528], [4.838, 3.405, 11.296], [7.492, 0.247, 19.125], [1.462, 9.541, 10.677], [0.452, 0.403, 5.732], [6.613, 5.149, 12.401], [10.4, 6.648, 6.289], [6.131, 1.59, 6.413], [0.965, 5.831, 10.23], [4.14, 1.333, 16.179], [1.228, 3.154, 5.338], [2.425, 5.529, 10.855], [7.602, 1.926, 6.972], [0.953, 1.858, 6.299], [10.035, 7.933, 10.153], [5.069, 4.354, 5.781], [8.811, 5.754, 9.668], [4.973, 8.081, 10.05], [10.104, 1.701, 11.925], [2.431, 1.623, 6.908], [10.278, 2.245, 7.353], [2.199, 9.977, 12.066], [9.798, 1.338, 10.378], [3.51, 1.493, 8.1], [5.62, 2.829, 5.461], [5.017, 1.381, 7.566], [4.621, 1.776, 14.653], [7.337, 2.392, 13.66], [8.871, 6.285, 5.802], [6.324, 4.003, 11.342], [0.78, 1.339, 9.656], [7.275, 6.494, 6.144], [8.466, 3.251, 14.389], [8.986, 8.914, 10.861], [2.263, 4.556, 7.398], [8.531, 4.134, 7.728], [9.168, 10.364, 10.174], [10.399, 9.663, 6.665], [6.222, 5.468, 5.389], [3.064, 0.186, 8.909], [8.901, 10.237, 18.458], [7.186, 9.444, 6.725], [9.472, 4.756, 18.061], [4.074, 10.39, 23.853], [1.197, 0.277, 16.61], [2.091, 8.038, 19.768], [9.31, 2.743, 21.852], [7.57, 7.95, 23.808], [7.576, 10.392, 23.856], [5.822, 3.991, 23.436], [6.01, 2.843, 19.519], [7.573, 1.332, 22.331], [6.761, 3.578, 17.74], [6.161, 0.871, 18.371], [4.072, 2.697, 23.803], [9.162, 8.294, 19.71], [4.077, 6.577, 22.33], [9.323, 0.213, 22.042], [9.824, 9.288, 15.299], [4.071, 5.14, 23.861], [9.714, 2.175, 17.997], [2.316, 2.737, 21.85], [0.577, 5.136, 23.865], [9.318, 7.991, 21.85], [5.825, 0.214, 22.038], [7.264, 9.363, 19.985], [7.186, 7.952, 14.674], [5.949, 2.745, 14.576], [2.693, 2.939, 19.758], [7.565, 6.764, 20.207], [5.732, 6.465, 18.238], [5.826, 9.242, 23.428], [5.819, 2.74, 21.847], [4.19, 7.353, 17.124], [7.572, 5.141, 23.865], [9.658, 3.268, 19.683], [4.984, 0.611, 13.587], [0.567, 2.694, 23.806], [9.32, 3.991, 23.44], [5.83, 7.837, 19.781], [5.825, 5.461, 22.046], [0.564, 1.666, 20.203], [7.573, 6.58, 22.335], [1.036, 4.176, 19.456], [8.595, 7.404, 18.039], [2.327, 9.239, 23.428], [0.577, 6.574, 22.333], [1.997, 2.158, 16.004], [2.373, 1.818, 18.121], [2.332, 7.986, 21.843], [7.566, 2.698, 23.808], [4.08, 7.947, 23.801], [9.325, 5.464, 22.053], [4.065, 0.118, 17.899], [4.073, 1.328, 22.328], [0.886, 5.472, 17.687], [0.41, 6.875, 20.06], [2.456, 6.83, 18.079], [0.374, 9.33, 19.662], [0.582, 7.945, 23.8], [0.412, 6.857, 16.27], [2.325, 5.459, 22.043], [9.324, 9.243, 23.433], [7.733, 0.812, 13.845], [7.722, 1.498, 20.163], [0.575, 10.386, 23.859], [7.516, 5.524, 18.355], [0.482, 0.518, 18.495], [4.331, 3.958, 19.427], [2.321, 0.211, 22.039], [0.572, 1.326, 22.333], [2.323, 3.99, 23.436], [3.982, 7.207, 20.251], [5.826, 7.989, 21.843], [1.46, 2.673, 12.748], [5.398, 7.657, 12.691], [7.072, 2.618, 12.05], [6.749, 9.387, 13.134], [4.182, 1.47, 20.121], [5.16, 8.951, 18.271], [4.685, 1.334, 11.476], [1.512, 4.018, 16.568], [8.472, 3.449, 16.448], [7.75, 5.533, 16.192], [1.399, 8.828, 15.518], [0.605, 1.952, 14.597], [8.83, 7.527, 15.949], [6.068, 10.364, 10.757], [9.832, 0.267, 13.783], [2.605, 9.802, 18.963], [3.457, 9.125, 16.456], [8.96, 9.176, 12.456], [6.143, 6.099, 14.255], [4.396, 6.42, 15.506]]}, "structure_after_r2SCAN": {"cell_angstrom": [10.5, 10.5, 29.0], "elements": "O O O O O O Si O O O O Si O Si O O O O O O Si Si O O O Si O O Si Si O O Si O O O Si Si O O O Si O Si O Si O O O O O Si Si Si O O Si Si O Si O Si O Si O O O Si O O O Si O O O Hf O O O Hf Hf Hf O O O Hf Hf O O O O O O O O O O O Hf O O Hf O Hf O Hf O O Hf Hf O O Hf O O Hf Hf Hf O O O O O Hf Hf Hf O O O O O O Hf O O O Hf Hf O O Hf Hf O O Tm O O Gd O O Gd O Tm O Gd O Tm O Tm O O O Gd O", "tags": "10001101011011010100010001101011110100110100101110011000110110110010001012112222121121221212222111111221211221212112211222212111121221121112221211111111111111111111", "positions_angstrom": [[2.209, 4.488, 11.93], [0.661, 9.747, 8.11], [6.392, 0.08, 5.846], [7.056, 6.276, 7.735], [2.587, 1.16, 11.808], [6.685, 4.347, 9.666], [3.548, 4.322, 8.357], [3.75, 9.397, 11.937], [1.014, 5.761, 5.488], [1.465, 9.824, 13.348], [8.073, 4.339, 19.701], [2.032, 4.522, 5.786], [3.09, 6.932, 11.524], [6.317, 9.073, 9.816], [0.21, 8.219, 5.992], [8.795, 2.223, 9.448], [8.786, 9.761, 6.835], [3.482, 5.339, 9.579], [6.623, 9.384, 8.26], [3.448, 2.837, 9.005], [7.683, 5.137, 8.666], [4.357, 7.917, 11.528], [4.848, 4.446, 7.388], [6.923, 8.059, 5.91], [3.56, 4.6, 5.135], [10.234, 6.47, 9.482], [3.276, 2.68, 14.125], [0.083, 6.417, 7.899], [1.475, 10.425, 9.309], [8.781, 2.547, 7.86], [7.568, 8.315, 10.525], [4.874, 3.563, 11.345], [7.878, 0.491, 18.873], [1.504, 9.56, 10.667], [0.452, 0.403, 5.732], [6.815, 5.275, 12.236], [10.4, 6.648, 6.289], [6.131, 1.59, 6.413], [0.996, 5.819, 10.198], [4.39, 1.599, 15.994], [1.228, 3.154, 5.338], [2.462, 5.601, 10.836], [7.602, 1.926, 6.972], [0.953, 1.858, 6.299], [10.073, 7.906, 10.203], [5.069, 4.354, 5.781], [8.816, 5.739, 9.673], [5.022, 8.1, 10.039], [10.139, 1.734, 11.888], [2.431, 1.623, 6.908], [10.278, 2.245, 7.353], [2.29, 10.071, 11.998], [9.812, 1.343, 10.354], [3.51, 1.493, 8.1], [5.62, 2.829, 5.461], [5.017, 1.381, 7.566], [4.747, 2.0, 14.444], [7.441, 2.548, 13.497], [8.871, 6.285, 5.802], [6.385, 4.096, 11.277], [0.792, 1.357, 9.626], [7.275, 6.494, 6.144], [8.573, 3.469, 14.132], [9.037, 8.917, 10.892], [2.263, 4.556, 7.398], [8.531, 4.134, 7.728], [9.228, 10.35, 10.166], [10.399, 9.663, 6.665], [6.222, 5.468, 5.389], [3.064, 0.186, 8.909], [9.303, 10.491, 18.237], [7.186, 9.444, 6.725], [9.87, 5.0, 17.893], [4.493, 10.689, 23.571], [1.589, 0.445, 16.441], [2.515, 8.296, 19.508], [9.73, 3.042, 21.57], [7.99, 8.249, 23.526], [7.995, 10.691, 23.574], [6.241, 4.29, 23.154], [6.404, 3.081, 19.241], [7.992, 1.631, 22.049], [7.265, 3.754, 17.487], [6.539, 1.1, 18.127], [4.491, 2.996, 23.521], [9.557, 8.55, 19.437], [4.496, 6.876, 22.048], [9.742, 0.512, 21.76], [10.119, 9.496, 15.307], [4.49, 5.439, 23.579], [10.15, 2.414, 17.759], [2.736, 3.036, 21.568], [0.996, 5.436, 23.583], [9.738, 8.29, 21.568], [6.244, 0.513, 21.756], [7.667, 9.604, 19.729], [7.26, 8.113, 14.676], [6.035, 3.003, 14.318], [3.113, 3.207, 19.491], [7.982, 7.02, 19.954], [6.165, 6.689, 17.976], [6.245, 9.541, 23.146], [6.238, 3.039, 21.566], [4.603, 7.555, 16.902], [7.991, 5.441, 23.583], [10.059, 3.521, 19.444], [5.08, 0.794, 13.42], [0.986, 2.994, 23.524], [9.74, 4.291, 23.158], [6.254, 8.073, 19.506], [6.244, 5.76, 21.764], [0.944, 1.92, 19.968], [7.992, 6.879, 22.054], [1.44, 4.418, 19.248], [8.978, 7.622, 17.808], [2.746, 9.538, 23.146], [0.996, 6.873, 22.051], [2.205, 2.384, 15.879], [2.682, 2.058, 17.92], [2.752, 8.285, 21.562], [7.985, 2.998, 23.526], [4.5, 8.247, 23.519], [9.744, 5.764, 21.771], [4.472, 0.291, 17.606], [4.492, 1.627, 22.046], [1.244, 5.749, 17.519], [0.836, 7.122, 19.793], [2.808, 7.156, 17.787], [0.8, 9.529, 19.314], [1.001, 8.244, 23.518], [0.697, 6.998, 16.048], [2.744, 5.758, 21.761], [9.743, 9.542, 23.151], [7.821, 0.984, 13.82], [8.118, 1.75, 19.901], [0.994, 10.685, 23.577], [7.92, 5.714, 18.121], [0.862, 0.77, 18.282], [4.747, 4.188, 19.05], [2.74, 0.51, 21.757], [0.991, 1.626, 22.051], [2.742, 4.29, 23.154], [4.402, 7.438, 19.963], [6.245, 8.288, 21.562], [1.491, 2.766, 12.676], [5.447, 7.689, 12.677], [7.155, 2.694, 11.885], [6.725, 9.531, 13.114], [4.587, 1.777, 19.903], [5.611, 9.177, 17.998], [4.731, 1.466, 11.267], [1.792, 4.26, 16.413], [9.002, 3.664, 16.162], [8.167, 5.689, 15.971], [1.742, 8.95, 15.404], [0.643, 2.198, 14.614], [9.106, 7.705, 15.717], [6.149, 10.391, 10.736], [9.925, 0.382, 13.772], [3.095, 10.038, 18.768], [3.91, 9.332, 16.192], [9.014, 9.236, 12.482], [6.407, 6.111, 14.18], [4.615, 6.474, 15.376]]}, "notes_on_the_results": {"known_limit": "Where our DFT code holds a lanthanide's 4f shell in the core, it uses pslibrary's PAW files with an added f projector. That projector was set by agreement with VASP, so a repeat in VASP isn't wholly independent. "}, "run_times": ["melt and quench of 2 cells with the learned potential PET-MAD, 64 runs (164 atoms): 3,252 to 5,712 s each on 4 vCPUs (AMD EPYC, Intel Xeon).", "r²SCAN relaxation in VASP, 128 runs (164 atoms): 1,380 to 11,804 s each on 16 vCPUs (AMD EPYC, Intel Xeon).", "HSE06 single point in VASP, 4 runs (164 atoms): 1,364 to 2,276 s each on 16 vCPUs (AMD EPYC)."]}